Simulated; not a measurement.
{"formula": "ZnBeO2", "space_group": "I-42d", "property": "Seebeck coefficient against doping and temperature", "of": {"carriers": "electrons"}, "method": {"name": "Boltzmann equation at a constant relaxation time, on HSE06's bands with spin–orbit coupling, as our own script fitted them to its levels and r²SCAN's", "program": "The DFT code and BoltzTraP2 26.3.1", "known_error": "In our only tests with gaps over 1 eV in r²SCAN, on three oxides and TiCoSb, whose gaps reach 2.2 eV, it fell short of all 14 measured coefficients, typically by a third."}, "notes": ["BoltzTraP2 interpolated the bands from 163 k-points that symmetry leaves distinct, and misses further points near the edges by about 1 meV.", "Each mass is that of one parabolic band with as many electrons and the same conductivity or Seebeck coefficient.", "The values without an axis are for grains of all orientations side by side.", "While one sign of carrier conducts, the coefficient depends on how the relaxation time changes with energy, and not on its length. The second set of values has scattering in proportion to the density of states, which in doped crystals missed measurements by more, nearly always falling short, and sometimes had the wrong sign.", "The highest power factor is sought among the dopings of 10¹⁷ to 10²¹ per cm³ that give the coefficient the carriers' own sign, and leave the Fermi level within 0.5 eV of the gap.", "Doping only moves the Fermi level in the static crystal's bands, which is crude at 10²¹ per cm³. Phonon drag and polarons are left out, and whether the crystal can be so doped or so heated isn't calculated.", "The remaining notes are on the crystal's structure and ground state.", "The gap in r²SCAN is typically 20 to 30% too narrow, by our tests."], "caution": "Some of these results are doubtful; see the notes after them.", "values": {"net_doping_per_cm3": [1e+18, 1e+19, 1e+20, 1e+21], "seebeck_coefficient_microvolt_per_K": {"300 K": [-372, -185, -55, null], "600 K": [-463, -268, -103, null], "900 K": [-516, -320, -142, null]}, "seebeck_coefficient_with_scattering_by_density_of_states_microvolt_per_K": {"300 K": [-323, -143, -34, null], "600 K": [-414, -222, -69, null], "900 K": [-466, -271, -101, null]}, "seebeck_coefficient_by_axis_microvolt_per_K": {"a": {"300 K": [-372, -185, -55, null], "600 K": [-463, -268, -103, null], "900 K": [-517, -320, -142, null]}, "c": {"300 K": [-372, -185, -55, null], "600 K": [-463, -268, -103, null], "900 K": [-516, -320, -142, null]}}, "conductivity_over_relaxation_time_1e18_per_ohm_m_s": {"300 K": [0.071, 0.7, 6.7, null], "600 K": [0.069, 0.69, 6.6, null], "900 K": [0.067, 0.67, 6.4, null]}, "conductivity_over_relaxation_time_by_axis_1e18_per_ohm_m_s": {"a": {"300 K": [0.072, 0.72, 6.8, null], "600 K": [0.07, 0.7, 6.7, null], "900 K": [0.068, 0.68, 6.6, null]}, "c": {"300 K": [0.068, 0.68, 6.4, null], "600 K": [0.066, 0.66, 6.3, null], "900 K": [0.064, 0.64, 6.2, null]}}, "fermi_level_above_the_conduction_band_bottom_eV": {"300 K": [-0.05, 0.03, 0.19, null], "600 K": [-0.15, -0.02, 0.18, null], "900 K": [-0.27, -0.09, 0.16, null]}, "conductivity_mass_in_electron_masses": {"300 K": [0.4, 0.4, 0.42, null], "600 K": [0.41, 0.41, 0.43, null], "900 K": [0.42, 0.42, 0.44, null]}, "seebeck_mass_in_electron_masses": {"300 K": [0.39, 0.39, 0.4, null], "600 K": [0.39, 0.39, 0.4, null], "900 K": [0.4, 0.4, 0.41, null]}, "highest_power_factor_over_relaxation_time_1e10_W_per_m_K2_s": {"300 K": 2.6, "600 K": 7.2, "900 K": 13}, "doping_at_that_power_factor_per_cm3": {"300 K": 2e+19, "600 K": 6e+19, "900 K": 1e+20}, "seebeck_coefficient_at_that_power_factor_microvolt_per_K": {"300 K": -129, "600 K": -131, "900 K": -135}, "gap_of_these_bands_eV": 4.62}, "structure": {"cell": {"a": 4.256, "c": 7.915}, "sites": [["Zn", "4a", 0, 0, 0], ["Be", "4b", 0, 0, 0.5], ["O", "8d", 0.312, 0.25, 0.125]], "relaxed_in": "r²SCAN", "starting_structure": "a calculated one from the Materials Project"}, "ground_state": {"method": "r²SCAN", "program": "dft", "energy_above_hull_meV_per_atom": 43, "magnetic_order": "none"}, "notes_on_the_results": {"notes": ["The bands are r²SCAN's, corrected by a fit to HSE06's own levels at 60 k-points. Near the edges the fit misses a point that is left out of it by about 3 meV, on average.", "The bands have a gap of 4.62 eV, against a gap of 3.37 eV in r²SCAN with spin–orbit coupling.", "Within 0.3 eV of their bottom, the conduction bands have minima at Γ (one valley).", "A null Seebeck coefficient at one doping is where the Fermi level would lie over 0.5 eV beyond the gap, which wasn't calculated."]}, "run_times": {"this_property": ["r²SCAN+SOC single point with band energies, 2 runs (8 atoms, 128 k-points): 8 s (bands at 66 k-points) and 8 s (bands at 94 k-points) on 16 vCPUs (AMD EPYC).", "r²SCAN+SOC single point with band energies, 4 runs (8 atoms, 128 k-points): from 8 s (bands at 12 k-points) to 12 s (bands at 4 k-points) on 4 vCPUs (AMD EPYC), summing to 40 s.", "Gaussian-process model of a hybrid's correction to the bands, 3 runs: 2 to 3 s each on 4 vCPUs (AMD EPYC), summing to 7 s.", "HSE06+SOC single point with band energies, 2 runs (8 atoms, 75 k-points, light settings): 35 s (bands at 20 k-points) and 44 s (bands at 28 k-points) on 16 vCPUs (AMD EPYC).", "BoltzTraP2, band interpolation and Boltzmann transport (8 atoms, 10 bands, 163 irreducible k-points): 11 s on 4 vCPUs (AMD EPYC).", "BoltzTraP2, band interpolation and search for valleys (8 atoms, 10 bands, 163 irreducible k-points): 5 s on 4 vCPUs (AMD EPYC).", "Together these used 30 vCPU-minutes."]}}